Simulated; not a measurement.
{"subject": "a clean grain boundary", "material": "SnO2 (rutile)", "boundary": "(221)[1-10] symmetric tilt boundary", "method": "Plane-wave PAW DFT in our DFT code, at 0 K, without vibrations or spin–orbit coupling. The cell is a periodic bicrystal of 126 atoms, with two equivalent boundaries about 16 Å apart. r²SCAN relaxed its atoms (to 0.01 eV/Å, from a shaken start in place of the program's test for saddles) and its third vector, with the other two held at r²SCAN's bulk lattice. The boundary's energy is the bicrystal's excess over the perfect crystal, on the same k-points in the plane. The work of separation is the energy to part one boundary into two faces in the same repeat, so it has no plastic work and no larger reconstruction. The faces are as the cut leaves them, and may keep part of the boundary. They may also be rough, or rebuild within that repeat as they relax. r²SCAN relaxed the faces on a coarser mesh, and their energy is on the bicrystal's. The values in HSE06 and PBEsol are single points on r²SCAN's structures, scaled evenly to each method's own bulk volume. The bicrystal's mesh has 9 k-points (8 in HSE06), a Gaussian smearing of 0.01 eV is extrapolated to none, and the smooth cutoff's middle is 540 eV in r²SCAN, 510 eV in HSE06 and 510 eV in PBEsol. The search for lower electronic states was on for these energies.", "search": "Potentials only proposed the structures. 1,453 trials, many with annealing, varied the grains' slide and the boundary's number of atoms, in repeats of up to 2 coincidence cells, at the crystal's own composition. Most ran on the learned potential NEP89, and the learned potential PET-MAD ranked the best. The first two searches, which were independent, ended on the same energy. r²SCAN relaxed 4 candidates, and this is the lowest that ended soundly, or the simplest within 0.003 J/m² plus 0.7% of it. The cut is the weaker in r²SCAN of the two weakest that the potential found in 271 trials. It tried flat and wavy cuts, and others from annealing which side each atom goes to, on a fitted count of broken bonds.", "lab_check": "Too few measurements could be compared to pass or fail our energies of oxides' boundaries. The mean error of r²SCAN was 0.83 J/m² for 2 loosely measured polycrystals, MgO and Al₂O₃ (45% of their size). Two or three ordered boundaries stood for each.", "our_tests": "These are of samples from all our crystals. Of 62 boundaries searched again, about three times as long and from other seeds, 4 fell by 3 to 5% in energy and no other by over 1%. In 30, grains 1.7 times as thick changed the energy by 1.3% on average (at most 6.5%), and the excess volume by 0.03 Å (10% of its mean). Relaxing 13 again, with no symmetry and the program's own tolerances and test for saddles, left 12 within 0.5%, while one grain of the other transformed. On six, VASP's r²SCAN was within 3% of our DFT code's in the work of separation, and in the energy within 4%, or 0.003 J/m² for a twin of 0.02.", "doubts": ["Its work of separation is an upper bound, as a larger repeat or a further search may find a weaker cut."], "geometry": {"relation": "The upper grain is the lower one turned by 180° about the boundary's normal.", "disorientation_deg": 55, "lower_grain's_directions": {"x": "[1-10]", "y": "[11-4]"}, "r²SCAN_lattice_constants_A": [4.76, 4.76, 3.201], "in_series": ["symmetric tilt about [1-10], at 125° (the tilt angle, which is 0° on (001))", "twins by 180° about the boundary's normal"]}, "boundary_energy_J_m2": {"r²SCAN": 1.679, "HSE06": 1.7, "PBEsol": 1.47}, "work_of_separation_J_m2": {"r²SCAN": 2.03, "HSE06": 1.71, "PBEsol": 1.85}, "agreement": "The methods agree on the sign of the boundary's energy, and span 14% of r²SCAN's value. The methods agree on the sign of the work of separation, and span 16% of r²SCAN's value.", "r²SCAN_plain_faces": {"about": "r²SCAN relaxed the perfect crystal's slab, 14 Å thick or more and in its smallest repeat, at the flat cut on this plane that the potential found weakest. Where the grains' planes differ, it's the mean of their two slabs. Those faces may be polar, and then lie far above the reconstructed ones that a real crystal would have. The work to those faces is the work of that cleaving less the boundary's energy.", "work_of_cleaving_the_perfect_crystal_J_m2": 3.65, "work_of_separation_to_those_faces_J_m2": 1.97}, "r²SCAN_form": {"about": "A bond joins unlike atoms within 2.58 Å, so any between like atoms go uncounted. An atom is disturbed if its nearest shells, of twelve or more atoms, lie, as a root mean square, over a tenth of the shortest bond from their places in either grain. A hole's radius is the distance from its middle to the nearest nucleus. Counts are for one boundary.", "excess_volume_A3_per_A2": 0.07, "repeat_in_coincidence_cells": 1, "repeat's_area_A2": 48.7, "the_boundary's_plane_is": "no mirror or glide plane", "disturbed_atoms_per_nm2": 55.5, "net_bonds_missing_per_nm2": 0.0, "bonds_cut_in_separation_per_nm2": 20.5, "shortest_distances_A": {"bicrystal": {"O–O": 2.49, "O–Sn": 2.0, "Sn–Sn": 3.02}, "bulk": {"O–O": 2.61, "O–Sn": 2.06, "Sn–Sn": 3.2}}, "roomiest_hole's_radius_A": {"bicrystal": 2.37, "bulk": 1.9}}, "r²SCAN_sites": {"about": "The 12 most disturbed of the boundary's unlike sites, and then the bulk's.", "columns": ["element", "height_over_the_boundary_A", "in_each_repeat", "bonds", "shortest_bond_A", "mean_bond_A", "voronoi_volume_A3", "bader_charge_e"], "rows": [["Sn", 0.0, 1, 6, 2.11, 2.12, 10.6, 2.53], ["O", 0.4, 2, 3, 2.05, 2.1, 14.9, -1.32], ["O", 1.09, 2, 3, 2.05, 2.1, 15.5, -1.26], ["Sn", 1.09, 2, 6, 2.0, 2.06, 9.0, 2.56], ["O", 1.23, 2, 3, 2.06, 2.08, 11.8, -1.29], ["O", 0.99, 2, 3, 2.02, 2.06, 12.7, -1.29], ["O", 1.7, 2, 3, 2.02, 2.1, 13.8, -1.27], ["Sn", 2.22, 2, 6, 2.02, 2.06, 8.8, 2.63], ["Sn", 1.55, 2, 6, 2.05, 2.07, 9.2, 2.61], ["O", 2.21, 2, 3, 2.05, 2.06, 14.8, -1.3], ["O", 2.85, 2, 3, 2.0, 2.02, 12.8, -1.31], ["O", 2.25, 2, 3, 2.05, 2.07, 13.5, -1.31], ["Sn", "bulk", null, 6, 2.06, 2.06, 9.0, 2.63], ["O", "bulk", null, 3, 2.06, 2.06, 13.6, -1.31]]}, "band_edges_eV": {"about": "The bicrystal's levels are of its sampled k-points alone, which can miss their extremes by tenths of an eV, and a level within about 0.05 eV of an edge can't be told from it. The grains' edges are the perfect crystal's, aligned by the potentials at the atoms in their middles, and where the grains differ, the edge nearer to midgap is taken, and their offset alone narrows the cell's gap. A level beyond its edge, or a gap wider than the crystal's, comes from that sampling or the thin grains, and means only that no level was found in the gap there.", "r²SCAN": {"gap": 1.4, "the_perfect_crystal's_gap": 1.78, "highest_filled_level_over_the_valence_edge": 0.23, "lowest_empty_level_over_the_conduction_edge": -0.11, "upper_grain's_edges_over_the_lower's": 0.04}, "HSE06": {"gap": 2.51, "the_perfect_crystal's_gap": 2.93, "highest_filled_level_over_the_valence_edge": 0.26, "lowest_empty_level_over_the_conduction_edge": -0.12, "upper_grain's_edges_over_the_lower's": 0.04}, "PBEsol": {"gap": 0.64, "the_perfect_crystal's_gap": 0.92, "highest_filled_level_over_the_valence_edge": 0.19, "lowest_empty_level_over_the_conduction_edge": -0.06, "upper_grain's_edges_over_the_lower's": 0.03}}, "r²SCAN_other_forms": [{"repeat_in_coincidence_cells": 1, "boundary_energy_J_m2": 1.76, "excess_volume_A3_per_A2": 0.11}, {"repeat_in_coincidence_cells": 1, "boundary_energy_J_m2": 1.864, "excess_volume_A3_per_A2": 0.41}], "r²SCAN_structure": {"about": "The relaxed bicrystal, in Cartesian Å. One boundary lies at z = 15.71, and the other at about 1.", "cell": [[6.731, 0.0, 0.0], [3.366, 7.232, 0.0], [-1.541, 2.832, 31.422]], "atoms": ["O 5.60 7.21 0.34", "Sn 7.12 3.69 0.74", "O 8.63 7.21 1.14", "O 2.88 2.06 1.74", "O 5.32 3.96 1.83", "Sn 4.90 1.95 1.83", "O 6.96 1.98 1.98", "Sn 1.64 0.52 2.30", "O 8.19 4.35 2.45", "O 3.77 6.24 2.95", "Sn 8.45 6.29 2.96", "O 6.37 6.35 2.99", "O 4.94 1.00 3.59", "Sn 5.12 4.90 3.72", "O 1.71 1.41 4.15", "O 3.75 3.45 4.33", "Sn 1.67 3.44 4.40", "O 6.34 3.46 4.55", "O 8.45 5.45 4.86", "Sn 5.02 2.06 5.31", "O 5.04 5.85 5.57", "O 6.35 0.65 6.02", "Sn 1.68 0.65 6.04", "O 3.74 0.63 6.07", "O 1.72 2.69 6.38", "Sn 8.43 6.43 6.71", "O 5.01 3.03 7.09", "O 7.11 5.03 7.47", "Sn 5.06 5.05 7.47", "O 3.00 5.04 7.50", "O 5.03 7.06 7.91", "Sn 1.68 3.62 8.23", "O 8.43 7.40 8.54", "O 0.37 2.19 8.95", "Sn 5.04 2.18 8.98", "O 2.98 2.20 8.99", "O 5.09 4.20 9.37", "Sn 5.03 8.04 9.75", "O 1.64 4.54 10.07", "O 6.36 6.60 10.38", "Sn 8.41 6.58 10.42", "O 3.74 6.59 10.43", "O 5.06 1.39 10.89", "Sn 5.08 5.17 11.14", "O 1.64 1.78 11.59", "O 3.75 3.77 11.91", "Sn 1.70 3.79 12.05", "O 6.34 3.79 12.12", "O 1.65 5.82 12.31", "Sn 4.97 2.33 12.74", "O 5.16 6.23 12.86", "O 7.09 8.11 13.46", "Sn 5.02 8.18 13.49", "O 2.96 8.22 13.51", "O 1.91 2.88 14.01", "Sn 8.45 6.72 14.16", "O 3.14 5.26 14.48", "Sn 5.20 5.28 14.62", "O 4.77 3.27 14.62", "O 7.21 5.18 14.72", "O 4.83 7.25 15.31", "Sn 2.98 3.54 15.71", "O 7.86 7.25 16.11", "O 5.48 5.18 16.70", "O 1.19 3.27 16.80", "Sn 7.49 5.28 16.80", "O 2.82 5.26 16.94", "Sn 4.24 6.72 17.26", "O 4.05 2.88 17.41", "O 3.00 8.22 17.92", "Sn 7.68 8.18 17.93", "O 5.60 8.11 17.96", "O 7.54 6.23 18.56", "Sn 0.99 2.33 18.69", "O 4.30 5.82 19.11", "O 6.35 3.79 19.30", "Sn 4.26 3.79 19.36", "O 2.21 3.77 19.51", "O 7.68 9.01 19.83", "Sn 0.88 5.17 20.28", "O 4.27 8.62 20.54", "O 2.22 6.58 21.00", "Sn 4.28 6.59 21.00", "O 6.33 6.60 21.04", "O 4.32 4.55 21.33", "Sn 7.65 8.03 21.68", "O 0.88 4.20 22.05", "O 2.98 2.20 22.43", "O 5.59 2.19 22.44", "Sn 0.92 2.18 22.46", "O 4.27 7.40 22.89", "Sn 4.29 3.62 23.16", "O 7.64 7.06 23.53", "O 2.97 5.03 23.92", "Sn 0.91 5.03 23.94", "O 5.58 5.03 23.96", "O 0.91 3.00 24.35", "Sn 4.27 6.44 24.71", "O 4.28 2.66 24.99", "Sn 7.64 7.89 25.41", "O 2.96 7.87 25.43", "O 5.58 7.86 25.44", "O 0.95 5.86 25.83", "Sn 4.27 9.27 26.19", "O 4.23 5.52 26.54", "O 2.22 3.47 26.84", "Sn 4.28 3.48 26.88", "O -0.39 3.48 26.88", "O 7.65 8.68 27.33", "Sn 0.94 4.90 27.60", "O 4.24 8.29 28.04", "O 6.34 6.29 28.36", "Sn 4.29 6.27 28.52", "O 2.21 6.28 28.58", "O 4.25 4.24 28.76", "Sn 7.57 7.73 29.19", "O 1.02 3.83 29.31", "O 6.32 9.19 29.91", "Sn 4.25 9.12 29.94", "O 2.19 9.07 29.96", "O 4.50 7.18 30.47", "Sn 4.32 3.35 30.61", "O 5.73 4.81 30.93", "Sn 1.06 4.79 31.07", "O 0.64 6.79 31.08", "O 3.08 4.89 31.17"]}, "run_times": ["search for the boundary's low forms, on the learned potential NEP89 (in LAMMPS) and the learned potential PET-MAD, 2 runs: 1,474 to 1,517 s each on 16 vCPUs (AMD EPYC, Intel Xeon).", "r²SCAN relaxation of the bulk, in our DFT code (6 atoms): 7 s on 16 vCPUs (AMD EPYC).", "r²SCAN relaxation of one form of the boundary, with single points of it and of the perfect crystal, in our DFT code, 3 runs (126 atoms): 106 to 278 s each on 16 vCPUs (Intel Xeon).", "r²SCAN relaxation of one form of the boundary, with single points of it and of the perfect crystal, in our DFT code (234 atoms): 187 s on 32 vCPUs (Intel Xeon).", "r²SCAN single points of the bicrystal and the perfect crystal, in our DFT code, 3 runs (126 atoms): 123 to 336 s each on 16 vCPUs (AMD EPYC, Intel Xeon).", "search for the weakest cut, on the learned potential PET-MAD (126 atoms): 236 s on 16 vCPUs (AMD EPYC).", "r²SCAN relaxation and single point of the cleaved cell, in our DFT code, 2 runs (126 atoms): 308 to 608 s each on 16 vCPUs (AMD EPYC, Intel Xeon).", "search for the weakest cut, by annealing on broken bonds and then on the learned potential PET-MAD (126 atoms): 698 s on 16 vCPUs (AMD EPYC).", "r²SCAN relaxation and single point of the cleaved cell, in our DFT code, 3 runs (60 to 126 atoms): 13 to 32 s each on one H100.", "HSE06 relaxation of the bulk, in our DFT code (6 atoms): 44 s on 16 vCPUs (AMD EPYC).", "HSE06 single points of the bicrystal and the perfect crystal, in our DFT code (126 atoms): 79 s on one H100.", "HSE06 single point of the cleaved cell, in our DFT code (126 atoms): 70 s on one H100.", "PBEsol relaxation of the bulk, in our DFT code (6 atoms): 8 s on 16 vCPUs (AMD EPYC).", "PBEsol single points of the bicrystal and the perfect crystal, in our DFT code (126 atoms): 14 s on one H100.", "PBEsol single point of the cleaved cell, in our DFT code (126 atoms): 21 s on one H100.", "search for the perfect crystal's weakest flat cut, on the learned potential PET-MAD (60 atoms): 41 s on 8 vCPUs (AMD EPYC)."]}